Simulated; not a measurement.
{"formula": "Mg3CdTe4", "space_group": "P-43m", "property": "a dopant's or impurity's charge states, levels and formation energy", "of": {"defect": "Ce on Mg's site"}, "series": ["Guests on Mg's site in Mg3CdTe4 (P-43m)", "Ce on Mg's site in different crystals"], "results": {"r²SCAN+rVV10": {"method": {"name": "r²SCAN+rVV10 supercell at one k-point, searched from several starting structures in PBEsol, corrected for its size, and set against HSE06's band edges, with the energies of the states that are stable or nearly so from a larger supercell of 96 atoms", "program": "VASP 6.6.1 for the supercells and the alignment of the band edges, and our DFT code for the host's permittivities, gap in HSE06 and competing phases, with our own scripts for the search, the relaxations and the size correction", "known_error": "Levels of a 4f shell weren't checked against measurement. In r²SCAN, Eu's lay 1.1 and 2.9 eV nearer the valence band, in two crystals, than an empirical model of spectra puts them. Formation energies were checked only for 8 interstitial 3d metals in Si, and were 0.43 eV (16%) from measured ones on average, and mostly too low.", "formation_energies": "They are VASP's, all lowered by 0.07 eV, which is our DFT code's difference from it on single points at a charge of +1, each with its own elements. That is because VASP's PAW files here are lighter."}, "values": {"host_band_gap_in_HSE06_eV": 2.75, "stable_charges": [1, 0, -1], "transition_levels": [{"charges": "+1/0", "above_valence_band_eV": 2.41, "below_conduction_band_eV": 0.34}, {"charges": "0/-1", "above_valence_band_eV": 2.47, "below_conduction_band_eV": 0.29}], "formation_energy_with_fermi_level_at_valence_band_top_eV": {"+2": 0.44, "+1": 0.03, "0": 2.44, "-1": 4.91, "-2": 8.15, "-3": 11.04}, "formation_energy_with_fermi_level_in_mid_gap_eV": 1.41, "growth_for_these_energies": {"favours_the_defect": "most", "chemical_potentials_from_elements_at_0_K_eV": {"Ce": -2.84, "Mg": -1.02}, "in_equilibrium_with": ["elemental Cd", "solid CdTe from the Materials Project", "solid MgTe from the Materials Project", "solid Ce₂Te₃ from the Materials Project"]}, "unpaired_electrons": {"+1": 1, "0": 2, "-1": 1}}, "bader_charges": {"method": "Bader's partition of r²SCAN+rVV10's density in our DFT code, on VASP's structures and spins, in units of e. They are usually much smaller than formal charges.", "by_the_cell's_charge": {"+1": {"guest": 1.73, "atom_that_it_replaces": 1.6, "nearest_neighbours": [{"element": "Te", "count": 4, "mean_charge": -1.24, "in_the_perfect_crystal": -1.36}]}, "0": {"guest": 1.54, "atom_that_it_replaces": 1.6, "nearest_neighbours": [{"element": "Cd", "count": 1, "mean_charge": 0.42}, {"element": "Te", "count": 4, "mean_charge": -1.27, "in_the_perfect_crystal": -1.36}]}, "−1": {"guest": 1.61, "atom_that_it_replaces": 1.6, "nearest_neighbours": [{"element": "Cd", "count": 1, "mean_charge": -0.13}, {"element": "Te", "count": 4, "in_the_perfect_crystal": -1.36}]}}}, "second_code": {"method": "Our DFT code repeated the stable states in r²SCAN+rVV10 as single points on VASP's structures and spins, with its own PAW files and its own energies of the elements. It then searched each for a lower electronic state, with the spin free and the atoms held. The structures, the band edges, any change in a larger supercell and any hydrogen-like estimate are taken from the first calculation, so those aren't checked.", "levels_above_valence_band": {"(+1/0)": {"VASP_eV": 2.41, "dft_eV": 2.4, "difference_as_percent_of_the_gap": -0.2}, "(0/−1)": {"VASP_eV": 2.47, "dft_eV": 2.52, "difference_as_percent_of_the_gap": 1.8}}, "formation_energy_from_the_elements_in_mid_gap": {"VASP_eV": -0.35, "dft_eV": -0.41, "difference_as_percent": -18.7}, "search_by_charge": {"+1": "It found no state more than 0.05 eV lower.", "0": "It found no state more than 0.05 eV lower.", "−1": "It found no state more than 0.05 eV lower."}}}, "HSE06": {"method": {"name": "HSE06 supercell at one k-point, with the atoms relaxed from where r²SCAN+rVV10 left them after a search in PBEsol, and also from where the other hybrid did, and corrected for its size, with r²SCAN+rVV10's changes of energy in a larger supercell of 96 atoms", "program": "Our DFT code, after the semilocal runs in VASP 6.6.1, with our own scripts for the search, the relaxations and the size correction", "known_error": "Levels of a 4f shell weren't checked against measurement. In r²SCAN, Eu's lay 1.1 and 2.9 eV nearer the valence band, in two crystals, than an empirical model of spectra puts them."}, "values": {"host_band_gap_eV": 2.75, "stable_charges": [1, -1], "transition_levels": [{"charges": "+1/-1", "above_valence_band_eV": 2.53, "below_conduction_band_eV": 0.22}]}}, "DD-RSH-CAM": {"method": {"name": "DD-RSH-CAM supercell at one k-point, with the atoms relaxed from where r²SCAN+rVV10 left them after a search in PBEsol, and corrected for its size, with r²SCAN+rVV10's changes of energy in a larger supercell of 96 atoms", "program": "Our DFT code, after the semilocal runs in VASP 6.6.1, with our own scripts for the search, the relaxations and the size correction", "known_error": "Levels of a 4f shell weren't checked against measurement. In r²SCAN, Eu's lay 1.1 and 2.9 eV nearer the valence band, in two crystals, than an empirical model of spectra puts them."}, "values": {"host_band_gap_eV": 3.36, "stable_charges": [1, -1], "transition_levels": [{"charges": "+1/-1", "above_valence_band_eV": 2.93, "below_conduction_band_eV": 0.43}]}}}, "formation_energy_from_the_elements_in_mid_gap": {"about": "The guest comes from its element at 0 K, and any atom that it replaces returns to its own, so no compound limits their chemical potentials. The Fermi level is in the middle of HSE06's gap, and each method has its own lowest charge there. The elements have r²SCAN's structures and magnetic orders in each method, but for weak moments and moves worth under 0.05 eV, and any change that r²SCAN found in a larger supercell is added in each. Unless it's noted otherwise, the r²SCAN and rev-vdW-DF2 values are VASP's, shifted by our DFT code's difference from it on single points in r²SCAN. The HSE06 value comes from the same code and supercells as its levels, with no dispersion forces. The rev-vdW-DF2 value comes from single points in VASP on r²SCAN's structures and spins, at each charge within 0.5 eV of the lowest in r²SCAN. HSE06's and rev-vdW-DF2's formation energies haven't been checked against measurements. HSE06's value rests on elemental Ce, and a hybrid is poorly suited to a metal with partly filled d bands.", "r²SCAN+rVV10": {"program": "VASP, shifted towards our DFT code", "charge": 1, "energy_eV": -0.41}, "HSE06": {"program": "our DFT code", "charge": 1, "energy_eV": -1.36, "by_charge_with_fermi_level_at_valence_band_top_eV": {"+1": -2.74, "−1": 2.32}}, "rev-vdW-DF2": {"program": "VASP, shifted towards our DFT code", "charge": 1, "energy_eV": 0.26}, "agreement": {"on_the_sign": "they disagree", "spread_eV": 1.62, "spread_as_percent_of_the_mean_size": 239}}, "explaining_quantities": {"about": "These are for the first supercell, and the charges that came out stable, except those whose energy is only an estimate. Each functional relaxes from the last one's structure, and stops once it's predicted to gain under 8 meV more (16 in r²SCAN, after its first step), so distances may be a few hundredths of an Å off its own minimum, or still the last one's. One k-point can split bonds that should be equal, by as much as 6% for a soft centre in a narrow gap, and so a splitting of that size doesn't show a real distortion. A guest's move off its site may be false too. Orbitals are Kohn–Sham ones at the supercell's one k-point, which misses the band edges, and count from that functional's own valence-band top with no correction for the cell's charge, so they aren't transition levels. The nearest atoms needn't all be bonded.", "host_band_edges_on_r²SCAN+rVV10's_structure_with_the_mean_potentials_aligned": {"r²SCAN+rVV10": {"valence_band_top_eV": 0.0, "conduction_band_bottom_eV": 2.4}, "HSE06": {"valence_band_top_eV": -0.29, "conduction_band_bottom_eV": 2.46}}, "host_static_permittivity_in_r²SCAN_principal_values": [7.9, 7.9, 7.9], "r²SCAN+rVV10": {"moments_and_shares": "within VASP's atomic spheres", "nearest_atoms_of_the_replaced_atom_Å": {"Te": [2.79, 2.78, 2.79, 2.79]}, "by_charge": {"+1": {"nearest_atoms_Å": {"Te": [3.05, 3.06, 3.07, 3.08]}, "guest_off_its_site_Å": 0.05, "largest_move_of_a_host_atom_Å": 0.32, "the_cell's_moment_μB": 1, "moment_on_the_guest_μB": 0.99, "highest_filled_orbital": {"eV": 0.11, "percent_on_the_guest": 98}, "lowest_empty_orbital": {"eV": 1.09, "percent_on_the_guest": 100}}, "0": {"nearest_atoms_Å": {"Te": [3.07, 3.09, 3.1, 3.18], "Cd": [3.63]}, "guest_off_its_site_Å": 0.42, "largest_move_of_a_host_atom_Å": 0.59, "the_cell's_moment_μB": 2, "moment_on_the_guest_μB": 1.33, "highest_filled_orbital": {"eV": 2.08, "percent_on_the_guest": 63}, "lowest_empty_orbital": {"eV": 2.74, "percent_on_the_guest": 86}}, "-1": {"nearest_atoms_Å": {"Te": [3.1, 3.11, 3.11, 3.22], "Cd": [3.12]}, "guest_off_its_site_Å": 0.26, "largest_move_of_a_host_atom_Å": 1.81, "the_cell's_moment_μB": 1, "moment_on_the_guest_μB": 1.09, "highest_filled_orbital": {"eV": 1.46, "percent_on_the_guest": 17}, "lowest_empty_orbital": {"eV": 2.27, "percent_on_the_guest": 97}}}}, "HSE06": {"moments_and_shares": "Hirshfeld's and Voronoi's, in our DFT code", "nearest_atoms_of_the_replaced_atom_Å": {"Te": [2.79, 2.78, 2.79, 2.79]}, "by_charge": {"+1": {"nearest_atoms_Å": {"Te": [3.05, 3.05, 3.05, 3.05]}, "guest_off_its_site_Å": 0.04, "largest_move_of_a_host_atom_Å": 0.3, "the_cell's_moment_μB": 1, "moment_on_the_guest_μB": 1.02, "highest_filled_orbital": {"eV": -0.36, "percent_on_the_guest": 1}, "lowest_empty_orbital": {"eV": 3.04, "percent_on_the_guest": 53}}, "-1": {"nearest_atoms_Å": {"Te": [3.07, 3.07, 3.08, 3.19], "Cd": [3.13]}, "guest_off_its_site_Å": 0.28, "largest_move_of_a_host_atom_Å": 1.78, "the_cell's_moment_μB": 1, "moment_on_the_guest_μB": 1.03, "highest_filled_orbital": {"eV": 1.61, "percent_on_the_guest": 12}, "lowest_empty_orbital": {"eV": 3.46, "percent_on_the_guest": 34}}}}, "DD-RSH-CAM": {"moments_and_shares": "Hirshfeld's and Voronoi's, in our DFT code", "nearest_atoms_of_the_replaced_atom_Å": {"Te": [2.78, 2.78, 2.78, 2.78]}, "by_charge": {"+1": {"nearest_atoms_Å": {"Te": [3.05, 3.05, 3.05, 3.06]}, "guest_off_its_site_Å": 0.04, "largest_move_of_a_host_atom_Å": 0.3, "the_cell's_moment_μB": 1, "moment_on_the_guest_μB": 1.02, "highest_filled_orbital": {"eV": -0.37, "percent_on_the_guest": 1}, "lowest_empty_orbital": {"eV": 3.55, "percent_on_the_guest": 52}}, "-1": {"nearest_atoms_Å": {"Te": [3.07, 3.08, 3.09, 3.2], "Cd": [3.16]}, "guest_off_its_site_Å": 0.28, "largest_move_of_a_host_atom_Å": 1.74, "the_cell's_moment_μB": 1, "moment_on_the_guest_μB": 1.02, "highest_filled_orbital": {"eV": 1.77, "percent_on_the_guest": 12}, "lowest_empty_orbital": {"eV": 4.0, "percent_on_the_guest": 43}}}}}, "structure": {"host": {"relaxed_in": "r²SCAN+rVV10", "relaxed_by": "our DFT code", "cell": {"a": 6.458}, "sites": [["Mg", "3c", 0, 0.5, 0.5], ["Cd", "1a", 0, 0, 0], ["Te", "4e", 0.2529, 0.2529, 0.2529]], "starting_structure": "an ordered model of a disordered alloy, made by putting other elements into a structure from the Materials Project or the Crystallography Open Database and relaxing it with the learned potential PET-OMat"}, "defect_in_r²SCAN+rVV10": {"supercell_vectors_Å": [[6.458, -6.458, 6.458], [6.458, -6.458, -6.458], [6.458, 12.917, 0.0]], "the_16_nearest_atoms_from_the_guest_by_charge_Å": {"+1": [["Te", 1.83, 1.73, 1.71], ["Te", -1.78, -1.78, 1.74], ["Te", -1.74, 1.75, -1.82], ["Te", 1.82, -1.74, -1.78], ["Mg", -3.27, 3.27, -0.02], ["Cd", 0.01, 3.29, 3.28], ["Mg", -3.29, 0.0, 3.29], ["Mg", -3.28, -3.32, -0.06], ["Mg", -3.27, -0.04, -3.34], ["Mg", 3.33, -3.29, -0.01], ["Mg", 3.35, -0.02, 3.27], ["Cd", 0.06, -3.33, 3.29], ["Mg", 3.35, 3.29, -0.06], ["Cd", -0.01, -3.31, -3.34], ["Cd", 0.11, 3.31, -3.36], ["Mg", 3.35, 0.02, -3.33]], "0": [["Te", -2.25, 1.45, -1.51], ["Te", 1.8, 1.39, 2.1], ["Te", 1.77, -2.1, -1.45], ["Te", -1.73, -1.9, 1.88], ["Cd", 0.17, 2.55, -2.58], ["Mg", 3.2, 2.97, 0.29], ["Mg", 3.25, -0.35, -3.04], ["Mg", -3.49, 3.03, 0.36], ["Cd", -0.04, 2.93, 3.6], ["Cd", -0.12, -3.59, -2.95], ["Mg", -3.53, -0.39, -3.08], ["Mg", -3.34, -0.31, 3.5], ["Mg", 3.28, -3.56, 0.38], ["Mg", -3.35, -3.52, 0.3], ["Mg", 3.31, -0.45, 3.56], ["Cd", -0.07, -3.55, 3.5]], "-1": [["Te", -1.66, -1.63, 2.05], ["Te", 2.1, -1.6, -1.64], ["Te", -1.7, 2.0, -1.68], ["Cd", -0.9, -2.1, -2.13], ["Te", 1.98, 1.8, 1.79], ["Mg", -2.88, -3.05, -0.05], ["Mg", -3.01, 0.01, -3.17], ["Mg", -3.19, 3.36, 0.24], ["Cd", 0.24, 3.38, -3.2], ["Mg", -3.22, 0.26, 3.37], ["Mg", 3.48, -3.15, 0.13], ["Cd", 0.23, -3.21, 3.46], ["Mg", 3.55, 0.13, -3.17], ["Cd", 0.2, 3.39, 3.35], ["Mg", 3.5, 0.08, 3.37], ["Mg", 3.51, 3.36, 0.08]]}}}, "notes": {"on all the methods": ["Charges from +2 to −4 were calculated, in a supercell of 48 atoms whose images lie 11.2 Å apart. There, at one mean-value k-point, away from Γ, VASP relaxed 100 defect structures with PBEsol, and then, with r²SCAN+rVV10, the best at each charge that the defect held. A relaxation stops, often at its first step in the second functional, once it is predicted to gain under 4 meV more in the first or 8 meV in the second (16 after its first step), and that gain is counted. One that runs out of steps may have up to 50 meV left. The size correction (after Kumagai and Oba) uses a static permittivity of 7.9. Of the structures in PBEsol, 44 began from random distortions, at charges of +2, +1, 0, −1 and −2, and one of these came to no usable end. Where PBEsol left other forms near the best there, the lowest few were relaxed in r²SCAN+rVV10 too. Last, 15 in PBEsol began from the best structure of a nearby charge, which led to a lower state at a charge of 0. That stage, with its finds carried to nearby charges, lowered the first supercell's own state by 0.08 eV at 0.", "Only the nearest neighbours are listed, so longer bonds may be left out.", "Every value leaves out spin–orbit coupling, which in r²SCAN+rVV10 narrows the host's gap by 0.26 eV (11%).", "The host was relaxed with its symmetry kept. On a coarser k-mesh that both codes took, VASP's gap with the supercell's PAW files differs from our DFT code's in HSE06 by −0.081 eV (−3.0%), and in DD-RSH-CAM by −0.085 eV (−2.5%). The conduction-band bottom is set by our DFT code's gap, so depths below it from VASP's cells would change by as much against VASP's own.", "DD-RSH-CAM's share of exact exchange comes from the electronic permittivity in r²SCAN, and wasn't made self-consistent. Fitted to the screening in the random-phase approximation on r²SCAN's bands, its inverse range is 1.11 Å⁻¹.", "The search can still miss a lower structure. In 91 settled defects of a random sample, twelve further random starting structures at each charge that they held lowered the least energy at some Fermi level by over 0.1 eV in 11, in r²SCAN's first supercell. The median of those falls was 0.4 eV (17% of the gap), and the largest 1.9 eV. Counting unstable charges too, 27 of 424 states fell by over 0.1 eV. This record's values include no such further random structures.", "At a charge of 0, the search's last stage replaced its earlier state, for a gain of under 0.5 eV. That earlier state could still be the lower in a larger supercell or a hybrid.", "To scale any error here, 0.1 eV is 3.6% of this crystal's gap in HSE06. The tests and other runs of ours that the methods' notes cite mostly used earlier builds of the programs."], "on r²SCAN+rVV10": ["Aligned by the mean electrostatic potential, HSE06's valence-band top lies 0.29 eV below r²SCAN+rVV10's, and its conduction-band bottom 0.06 eV above r²SCAN+rVV10's, whose gap is 2.40 eV with the supercell's settings. Unless it is said below, a deep level stays put while those edges move, so its depth changes by that edge's shift.", "With r²SCAN+rVV10, VASP also relaxed the states that are stable or nearly so in a larger supercell, of 96 atoms whose images lie 15.8 Å apart, and corrected them likewise. That changed their energies by −0.02 eV at +1, −0.03 eV at 0 and +0.01 eV at −1. The results include those changes, while the structures and the relaxation that follows a capture are the first cell's. Any other charge takes the change of the nearest one that was repeated.", "At a charge of +1, with one unpaired electron and 96% of the atoms' spin on one Ce, it has 4 Te at 3.05 to 3.08 Å, where Mg had 4 Te at 2.79 Å. At a charge of 0, with two unpaired electrons and 87% of the atoms' spin on one Ce, it has 4 Te at 3.07 to 3.18 Å and 1 Cd at 3.63 Å, where Mg had 4 Te at 2.79 Å, and lies 0.4 Å off the site. At a charge of −1, with one unpaired electron and 94% of the atoms' spin on one Ce, it has 4 Te at 3.10 to 3.22 Å and 1 Cd at 3.12 Å, where Mg had 4 Te at 2.79 Å, and lies 0.3 Å off the site, and one Cd atom has moved 1.8 Å towards the defect's site.", "At a charge of +2 it or the atoms near it can rearrange, but the best such structure that was found misses being stable by 0.41 eV where it comes nearest: it has 4 Te at 2.97 to 3.05 Å, where Mg had 4 Te at 2.79 Å, and lies 0.6 Å off the site.", "These energies put the crystal 1 meV per atom above its competing phases of other formulas, which is within the functional's error, so it is taken as level with them, which narrows the chemical potentials' range or fixes them.", "Of that relaxation, 0.08 eV is the correction for the cell's size, mostly for the ions' polarisation beyond it. The motion and its forces are only those within the cell. By the forces that set off that motion, the phonons' mean energy is 13 meV, and so the Huang–Rhys factor is 44. That makes the band 0.21 eV wide at half its height in the cold, and 0.41 eV at 300 K. The two states' parabolas cross 1.4 eV up, which is the classical barrier to capture without light. Any error in HSE06's gap passes into these energies. Stiff modes rule the phonons' mean energy, so the Huang–Rhys factor is a lower bound. This isn't the light of a transition within Ce's own d or f shells, which wasn't calculated. In our tests of an earlier version of this method in GaN, emission peaks were 0.15 to 0.9 eV too low, or 4 to 26% of its gap.", "Where Ce has a partly filled d or f shell, its levels are less sure, since r²SCAN misplaces such a shell. Spin–orbit coupling is left out, though it is strong in the f shell of Ce.", "With the Fermi level at the valence-band top, the formation energy is 15.28 eV at a charge of −4. By these runs that charge is never stable, and in a larger cell the defect may not keep it.", "The charge 0 is stable by only 0.03 eV, which is within this method's error, so it may not be stable at all. HSE06 often makes so wide a gap too narrow, by a few tenths of an eV or, in the widest, by over 2 eV, so levels may lie further from one edge or both than is given, and one just inside the true gap may be missed. The edges' error also passes into the formation energies of charged states, and of those with a shallow or localised carrier.", "The chemical potentials rest on energies at 0 K in r²SCAN+rVV10, by our DFT code, of the elements, the host and any competing phases, each relaxed within its symmetry and searched for lower magnetic states in small cells. Those phases were picked from lists of known and predicted crystals by earlier calculations and learned potentials' estimates, so one may have been missed. Unmeasured cells that seem to be only the host with a little of the guest weren't counted."], "on HSE06": ["Our DFT code then relaxed the perfect cell and nine of the defect's structures in HSE06, on the same lattice but without dispersion forces. The perfect cell's atoms hardly moved. The valence-band top and the gap of 2.75 eV are HSE06's by our DFT code for the crystal's own cell, whose atoms were relaxed likewise, but on a k-mesh and with its symmetry kept. That hardly changed the gap.", "At each structure's end our DFT code searched for a lower electronic state, with the net spin free. The atoms were held in that search, so it can miss a state that is lower only once they have moved. At a charge of +2 it found a state 0.28 eV lower, with a net moment of 0.0 μB, which isn't counted, since a carrier is in a band or a wide orbital there, which gains too much by exchange with itself in so small a cell.", "At a charge of −2 the defect was also relaxed from the structure and spin that it has in DD-RSH-CAM, which gave no clearly lower state that it holds tightly.", "With r²SCAN+rVV10, VASP also relaxed the states that are stable or nearly so in a larger supercell, of 96 atoms whose images lie 15.8 Å apart, and corrected them likewise. That changed their energies by −0.02 eV at +1, −0.03 eV at 0 and +0.01 eV at −1. HSE06 wasn't run in that cell, and its energies at those charges are given the same changes. Any other charge takes the change of the nearest one that was repeated.", "As the Fermi level rises through the gap, the defect's charge goes from +1 to −1. (+1/−1) lies 2.53 eV above the valence-band top and 0.22 eV below the conduction-band bottom. It takes more than one electron at once (negative U), and there the charge 0 lies 0.14 eV higher.", "At a charge of +1, with one unpaired electron and 99% of the atoms' spin on one Ce, it has 4 Te at 3.05 Å, where Mg had 4 Te at 2.79 Å. At a charge of −1, with one unpaired electron and 98% of the atoms' spin on one Ce, it has 4 Te at 3.07 to 3.19 Å and 1 Cd at 3.13 Å, where Mg had 4 Te at 2.79 Å, and lies 0.3 Å off the site, and one Cd atom has moved 1.8 Å towards the defect's site.", "The defect's own relaxation in HSE06 gained 0.13 eV at +2, 0.01 eV at +1, 0.03 eV at 0, 0.02 eV at −1, 0.02 eV at −2, 0.02 eV at −3 and 0.02 eV at −4.", "The following capture's numbers are only for information, and aren't settled, since one of its two states isn't counted as stable. At a charge of −1 the defect can capture a hole from the valence-band top, which frees 2.39 eV. The atoms then move, by 13.9 amu^½ Å in mass-weighted distance, and give 0.61 eV to phonons, so the emission peaks at 1.78 eV. Of that relaxation, 0.08 eV is the correction for the cell's size, mostly for the ions' polarisation beyond it. The motion and its forces are only those within the cell. By the forces that set off that motion, the phonons' mean energy is 18 meV, and so the Huang–Rhys factor is 34. That makes the band 0.25 eV wide at half its height in the cold, and 0.43 eV at 300 K. The two states' parabolas cross 1.3 eV up, which is the classical barrier to capture without light. Any error in HSE06's gap passes into these energies. This capture is at the level (0/−1), 2.39 eV above the valence-band top and 0.36 eV below the conduction-band bottom. That isn't among the levels above, since the state at a charge of 0 misses being stable by 0.14 eV where it comes nearest. In that state, with two unpaired electrons and 68% of the atoms' spin on one Ce, it has 4 Te at 3.05 to 3.20 Å and 1 Cd at 3.52 Å, where Mg had 4 Te at 2.79 Å, and lies 0.5 Å off the site.", "Where Ce has a partly filled d or f shell, its levels are less sure, since its starting structures and spins come from semilocal functionals, and a hybrid too can misplace such a shell. Spin–orbit coupling is left out, though it is strong in the f shell of Ce.", "HSE06 often makes so wide a gap too narrow, by a few tenths of an eV or, in the widest, by over 2 eV, so levels may lie further from one edge or both than is given, and one just inside the true gap may be missed."], "on DD-RSH-CAM": ["Our DFT code then relaxed the perfect cell and eight of the defect's structures in DD-RSH-CAM, on the same lattice but without dispersion forces. The perfect cell's atoms moved by up to 0.01 Å, which gained 0.00 eV, and the defect's structures were given the same moves beforehand. The valence-band top and the gap of 3.36 eV are DD-RSH-CAM's by our DFT code for the crystal's own cell, whose atoms were relaxed likewise, but on a k-mesh and with its symmetry kept. That narrowed the gap by 0.01 eV. DD-RSH-CAM's share of exact exchange falls from 100% at short range to 18% at long range, which is the inverse of the crystal's electronic permittivity, and is half way between at 0.4 Å.", "At each structure's end our DFT code searched for a lower electronic state, with the net spin free. The atoms were held in that search, so it can miss a state that is lower only once they have moved. At a charge of +2 it found a state 0.27 eV lower, with a net moment of 2.0 μB, which isn't counted, since a carrier is in a band or a wide orbital there, which gains too much by exchange with itself in so small a cell. At a charge of −2 the state that counts is that search's, with two unpaired electrons, and lies 1.99 eV below the state with no net spin from which the search began, which is part of its gain on relaxing.", "With r²SCAN+rVV10, VASP also relaxed the states that are stable or nearly so in a larger supercell, of 96 atoms whose images lie 15.8 Å apart, and corrected them likewise. That changed their energies by −0.02 eV at +1, −0.03 eV at 0 and +0.01 eV at −1. DD-RSH-CAM wasn't run in that cell, and its energies at those charges are given the same changes. Any other charge takes the change of the nearest one that was repeated.", "As the Fermi level rises through the gap, the defect's charge goes from +1 to −1. (+1/−1) lies 2.93 eV above the valence-band top and 0.43 eV below the conduction-band bottom. It takes more than one electron at once (negative U), and there the charge 0 lies 0.13 eV higher.", "That puts (+1/0) 0.34 eV and (0/−1) 0.28 eV below HSE06's conduction-band bottom.", "At a charge of +1, with one unpaired electron and 98% of the atoms' spin on one Ce, it has 4 Te at 3.05 Å, where Mg had 4 Te at 2.78 Å. At a charge of −1, with one unpaired electron and 98% of the atoms' spin on one Ce, it has 4 Te at 3.07 to 3.20 Å and 1 Cd at 3.16 Å, where Mg had 4 Te at 2.78 Å, and lies 0.3 Å off the site, and one Cd atom has moved 1.7 Å towards the defect's site.", "The defect's own relaxation in DD-RSH-CAM gained 0.30 eV at +2, 0.01 eV at +1, 0.04 eV at 0, 0.02 eV at −1, 2.06 eV at −2, 0.03 eV at −3 and 0.03 eV at −4.", "The following capture's numbers are only for information, and aren't settled, since one of its two states isn't counted as stable. At a charge of −1 the defect can capture a hole from the valence-band top, which frees 2.80 eV. The atoms then move, by 13.2 amu^½ Å in mass-weighted distance, and give 0.62 eV to phonons, so the emission peaks at 2.18 eV. Of that relaxation, 0.08 eV is the correction for the cell's size, mostly for the ions' polarisation beyond it. The motion and its forces are only those within the cell. By the forces that set off that motion, the phonons' mean energy is 18 meV, and so the Huang–Rhys factor is 34. That makes the band 0.25 eV wide at half its height in the cold, and 0.43 eV at 300 K. The two states' parabolas cross 1.9 eV up, which is the classical barrier to capture without light. Any error in DD-RSH-CAM's gap passes into these energies. This capture is at the level (0/−1), 2.80 eV above the valence-band top and 0.56 eV below the conduction-band bottom. That isn't among the levels above, since the state at a charge of 0 misses being stable by 0.13 eV where it comes nearest. In that state, with two unpaired electrons and 66% of the atoms' spin on one Ce, it has 4 Te at 3.05 to 3.21 Å and 1 Cd at 3.53 Å, where Mg had 4 Te at 2.78 Å, and lies 0.5 Å off the site.", "Where Ce has a partly filled d or f shell, its levels are less sure, since its starting structures and spins come from semilocal functionals, and a hybrid too can misplace such a shell. Spin–orbit coupling is left out, though it is strong in the f shell of Ce."]}, "run_times": ["HSE06 single point, with a search for lower states, in our DFT code (48 atoms): 160 s on 8 vCPUs (AMD EPYC).", "HSE06 relaxation, with a search for lower states, in our DFT code, 9 runs (48 atoms): 78 to 2,352 s each on 8 vCPUs (AMD EPYC, Intel Xeon).", "HSE06 band edges of the host in our DFT code (8 atoms): 6 s on 16 vCPUs (AMD EPYC).", "HSE06 relaxation of the host's own cell in our DFT code (8 atoms): 12 s on 8 vCPUs (Intel Xeon).", "HSE06 band edges of the host in our DFT code (8 atoms): 13 s on 8 vCPUs (Intel Xeon).", "DD-RSH-CAM single point, with a search for lower states, in our DFT code (48 atoms): 216 s on 8 vCPUs (AMD EPYC).", "DD-RSH-CAM relaxation, with a search for lower states, in our DFT code, 9 runs (48 atoms): 153 to 10,258 s each on 8 vCPUs (AMD EPYC).", "DD-RSH-CAM band edges of the host in our DFT code (8 atoms): 9 s on 16 vCPUs (AMD EPYC).", "DD-RSH-CAM relaxation of the host's own cell in our DFT code (8 atoms): 51 s on 8 vCPUs (Intel Xeon).", "DD-RSH-CAM band edges of the host in our DFT code (8 atoms): 52 s on 8 vCPUs (Intel Xeon).", "HSE06 relaxation, with a search for lower states, in our DFT code, 3 runs (48 atoms): 13 to 39 s each on one H100.", "DD-RSH-CAM relaxation, with a search for lower states, in our DFT code, 2 runs (48 atoms): 14 to 94 s each on one H100.", "HSE06 single point, with a search for lower states, in our DFT code (48 atoms): 31 s on one H100.", "DD-RSH-CAM single point, with a search for lower states, in our DFT code (48 atoms): 63 s on one H100.", "HSE06 single point of a reference in our DFT code, 2 runs (1 to 2 atoms): 15 to 17 s each on 8 vCPUs (AMD EPYC).", "r²SCAN+rVV10 single point, with a search for lower states, in our DFT code, 4 runs (48 atoms): 113 to 576 s each on 8 vCPUs (AMD EPYC 9755, Intel Xeon).", "r²SCAN+rVV10 single point of a reference in our DFT code, 2 runs (1 to 2 atoms): 4 to 6 s each on 8 vCPUs (AMD EPYC, Intel Xeon)."]}